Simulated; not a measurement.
{"formula": "Ni3Si", "space_group": "Pmmn", "property": "relaxed structure and formation energy", "method": {"name": "r²SCAN", "program": "dft", "known_error": "On alloys and other crystals with few anions or none in our tests, it missed measured formation enthalpies by 0.05 eV per atom and volumes by 1.5% on average. Its competing phases and elements may have used one too. Put on one zero, their energies agreed within 0.13 meV per atom in nine of ten, but about one magnetic run in fifty ended in another state."}, "notes": ["A learned potential took the relaxation's first steps, and DFT finished it. No distortion of lower symmetry was looked for, except any that an order of spins or orbitals brings, so the crystal may be unstable against one.", "The hull is built from a list of measured and predicted phases of these elements, in the same method. Most of those were relaxed by a learned potential and then loosely by DFT, which in a few left the potential's cell as it was.", "In our tests the cohesive energies of 22 transition metals missed by 0.4 eV per atom on average, and a compound carries its elements' errors in proportion.", "The states at the Fermi level are averaged over about 0.1 eV.", "A label such as Ni1 counts that element's sites, in the structure's order.", "The formation energy is relative to ferromagnetic fcc Ni and diamond Si."], "structure": {"origin_choice": 2, "cell": {"a": 3.969, "b": 4.981, "c": 4.216}, "sites": [["Ni", "2a", 0.25, 0.25, 0.1731], ["Ni", "4e", 0.25, 0.5009, 0.6792], ["Si", "2b", 0.25, 0.75, 0.1863]], "relaxed_in": "r²SCAN", "before_relaxation": {"source": "a calculated one from the Alexandria database", "space_group": "Pmmn", "origin_choice": 2, "cell": {"a": 4.011, "b": 5.037, "c": 4.271}, "sites": [["Ni", "2a", 0.25, 0.25, 0.1718], ["Ni", "4e", 0.25, 0.501, 0.678], ["Si", "2b", 0.25, 0.75, 0.1851]]}}, "values": {"formation_energy_eV_per_atom": -0.403, "energy_above_hull_meV_per_atom": 34, "cohesive_energy_eV_per_atom": 5.06, "band_gap_eV": 0.0, "states_at_fermi_level_per_eV_per_atom": 0.52, "unenhanced_sommerfeld_coefficient_mJ_per_K2_per_mol_of_atoms": 1.22, "density_g_per_cm3": 8.13, "volume_Å3_per_atom": 10.42, "magnetic_order": "none", "dimensions_of_bonding": 3, "is_polar": false, "nearest_neighbours_Å": {"Ni–Si": 2.41, "Ni–Ni": 2.42}, "neighbours": {"Ni1": "8 Ni (4 at 2.42, 2 at 2.43 and 2 at 2.47 Å) and 4 Si (2 at 2.49 and 2 at 2.50 Å) [anticuboctahedron]", "Ni2": "4 Si (2 at 2.41, 1 at 2.42 and 1 at 2.47 Å) and 8 Ni at 2.42 to 2.50 Å [anticuboctahedron]", "Si": "12 Ni at 2.41 to 2.50 Å [anticuboctahedron]"}, "shortest_distances_of_other_pairs_Å": {"Si–Si": 3.55}, "lowest_mixture_of_other_formulas": [{"formula": "Ni31Si12", "space_group": "P321", "share_of_atoms": 0.896, "formation_energy_eV_per_atom": -0.466, "structure_is_from": "the Materials Project"}, {"formula": "Ni", "share_of_atoms": 0.104}], "energy_above_that_mixture_meV_per_atom": 15}, "measured": ["Measured on Ni3Si (Pm-3m): band gap 0 eV (metallic, no gap).", "Measured on Ni3Si (Pm-3m): density 7.857 g/cm³ (X-ray).", "Measured on Ni3Si (Pm-3m): density 7.87 g/cm³.", "Measured on Ni3Si (cubic, Pm-3m): density 7.9 g/cm³.", "Measured on Ni3Si (Pm-3m): formation enthalpy -35.5 kcal/mol, or -0.385 eV/atom (298 K).", "Measured on Ni3Si (β', cubic, Pm-3m): formation enthalpy -35.5 kcal/mol.", "Measured on Ni3Si (Pm-3m): formation enthalpy -149.1 kJ/mol (298 K)."], "notes_on_the_results": {"notes": ["The crystal lies 34 meV per atom above another structure of this formula, one from the Materials Project in space group Pm-3m. That structure has a formation energy of −0.437 eV per atom and 10.4 Å³ per atom, and is listed with 4 atoms in its primitive cell. On its own mesh of k-points, that structure's gap is zero in r²SCAN. The Materials Project or the COD lists a sample in that space group.", "The relaxed crystal is itself among the listed phases, one built by analogy with a form of Ni₃Sn.", "No lower state came from starting with parallel spins."]}, "run_times": {"relaxation_and_ground_state": ["The learned potential PET-OMat, first guess at the structure, which DFT may not use (8 atoms): 9 s on 4 vCPUs (Intel Xeon).", "r²SCAN single point, 5 runs (8 atoms): from 9 s (360 k-points, light settings) to 18 s (1,008 k-points) on 4 vCPUs (AMD EPYC), summing to 64 s.", "r²SCAN relaxation (8 atoms, 480 k-points, 6 steps): 9 s on 16 vCPUs (AMD EPYC).", "r²SCAN single point with band energies (8 atoms, 500 k-points, bands at 420 k-points): 9 s on 16 vCPUs (AMD EPYC).", "Together these used 9.7 vCPU-minutes."]}}